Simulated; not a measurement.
{"series": "Loss of Me from SnMe3Z as a radical, in the gas", "what_changes": "the ligand Z, which stays", "about": "These values are gathered from the members' own records, and the series may have further members that aren't given here. A pair of members is compared in the methods that have both. The methods disagree on it if two put it in opposite orders, each by more than any stated margin, and it's otherwise too close to tell if one is within that margin. Signs are counted likewise. A percentage is null where the mean size is within the margin. Agreement between methods doesn't show that they're right.", "quantities": [{"quantity": "the reaction's enthalpy at 298 K, in kJ/mol", "methods_and_checks": ["Single points, in Gaussian bases, on PBE0-D3(BJ) structures, with shared vibrational and spin–orbit terms. CCSD(T) is in a triple-zeta basis, with MP2's correction to quadruple zeta. A member may never have been made. The check that follows covers only the members that are marked as within it. On 36 measured main-group bond enthalpies (nearly all to H, halogens or alkyls, and none of them to Ga or In), ωB97M-V is off by a mean of 10 kJ/mol (3.1%), and passes the marks that were set beforehand."], "members": [{"member": "SnCpMe3 (Z = Cp)", "note": "It's within the check.", "ωB97M-V": 287.5, "PBE0-D3(BJ)": 275.6, "r²SCAN-D4": 254.1, "ωB97M(2)": 291.5, "CCSD(T)": 286.4}, {"member": "SnHMe3 (Z = H)", "note": "It's within the check.", "ωB97M-V": 292.7, "PBE0-D3(BJ)": 283.8, "r²SCAN-D4": 265.4, "ωB97M(2)": 297.4, "CCSD(T)": 292.9}, {"member": "SnMe4 (Z = Me)", "note": "It's within the check.", "ωB97M-V": 294.4, "PBE0-D3(BJ)": 284.9, "r²SCAN-D4": 266.1, "ωB97M(2)": 298.9, "CCSD(T)": 294.6}, {"member": "SnMe3Et (Z = Et)", "note": "It's within the check.", "ωB97M-V": 293.3, "PBE0-D3(BJ)": 283.4, "r²SCAN-D4": 264.2, "ωB97M(2)": 297.5, "CCSD(T)": 293.0}, {"member": "SnMe3(CF3) (Z = CF3, trifluoromethyl)", "note": "It's within the check.", "ωB97M-V": 295.9, "PBE0-D3(BJ)": 286.3, "r²SCAN-D4": 266.3, "ωB97M(2)": 300.7, "CCSD(T)": 296.6}, {"member": "SnMe3(SiH3) (Z = SiH3, silyl)", "note": "It's within the check.", "ωB97M-V": 285.4, "PBE0-D3(BJ)": 276.2, "r²SCAN-D4": 257.8, "ωB97M(2)": 290.2, "CCSD(T)": 285.1}, {"member": "SnMe3F (Z = F)", "note": "It's within the check.", "ωB97M-V": 293.2, "PBE0-D3(BJ)": 283.7, "r²SCAN-D4": 264.0, "ωB97M(2)": 298.0, "CCSD(T)": 295.0}, {"member": "SnMe3Cl (Z = Cl)", "note": "It's within the check.", "ωB97M-V": 291.1, "PBE0-D3(BJ)": 281.3, "r²SCAN-D4": 261.8, "ωB97M(2)": 296.6, "CCSD(T)": 292.2}, {"member": "SnMe3Br (Z = Br)", "note": "It's within the check.", "ωB97M-V": 288.9, "PBE0-D3(BJ)": 278.8, "r²SCAN-D4": 259.3, "ωB97M(2)": 294.5, "CCSD(T)": 290.2}, {"member": "SnMe3I (Z = I)", "note": "It's within the check.", "ωB97M-V": 286.0, "PBE0-D3(BJ)": 275.6, "r²SCAN-D4": 255.7, "ωB97M(2)": 291.6, "CCSD(T)": 286.7}, {"member": "SnMe3(NH2) (Z = NH2, amido)", "note": "It's within the check.", "ωB97M-V": 282.7, "PBE0-D3(BJ)": 271.5, "r²SCAN-D4": 250.2, "ωB97M(2)": 287.6, "CCSD(T)": 283.6}, {"member": "SnMe3(NMe2) (Z = NMe2, dimethylamido)", "note": "It's within the check.", "ωB97M-V": 278.5, "PBE0-D3(BJ)": 264.9, "r²SCAN-D4": 240.7, "ωB97M(2)": 282.4, "CCSD(T)": 278.2}, {"member": "SnMe3(NEtMe) (Z = NEtMe, ethylmethylamido)", "note": "It's within the check.", "ωB97M-V": 280.2, "PBE0-D3(BJ)": 265.6, "r²SCAN-D4": 242.2, "ωB97M(2)": 283.2, "CCSD(T)": 278.8}, {"member": "SnMe3(NEt2) (Z = NEt2, diethylamido)", "note": "It's within the check.", "ωB97M-V": 283.1, "PBE0-D3(BJ)": 268.3, "r²SCAN-D4": 244.9, "ωB97M(2)": 285.3, "CCSD(T)": 281.0}, {"member": "SnMe3(OH) (Z = OH, hydroxo)", "note": "It's within the check.", "ωB97M-V": 288.6, "PBE0-D3(BJ)": 278.5, "r²SCAN-D4": 258.2, "ωB97M(2)": 293.3, "CCSD(T)": 290.1}, {"member": "SnMe3(OMe) (Z = OMe, methoxo)", "note": "It's within the check.", "ωB97M-V": 288.8, "PBE0-D3(BJ)": 278.3, "r²SCAN-D4": 257.3, "ωB97M(2)": 293.1, "CCSD(T)": 289.9}, {"member": "SnMe3(OEt) (Z = OEt, ethoxo)", "note": "It's within the check.", "ωB97M-V": 288.8, "PBE0-D3(BJ)": 278.1, "r²SCAN-D4": 257.3, "ωB97M(2)": 293.5, "CCSD(T)": 290.0}, {"member": "SnMe3(OiPr) (Z = OiPr, isopropoxo)", "note": "It's within the check.", "ωB97M-V": 289.1, "PBE0-D3(BJ)": 277.9, "r²SCAN-D4": 256.9, "ωB97M(2)": 292.7, "CCSD(T)": 289.5}, {"member": "SnMe3(OtBu) (Z = OtBu, tert-butoxo)", "note": "It's within the check.", "ωB97M-V": 289.2, "PBE0-D3(BJ)": 277.6, "r²SCAN-D4": 256.4, "ωB97M(2)": 292.6, "CCSD(T)": 289.4}, {"member": "SnMe3(OSiH3) (Z = OSiH3, siloxo)", "note": "It's within the check.", "ωB97M-V": 292.0, "PBE0-D3(BJ)": 282.4, "r²SCAN-D4": 262.2, "ωB97M(2)": 296.3, "CCSD(T)": 293.0}, {"member": "SnMe3(acac) (Z = acac, acetylacetonato)", "note": "It's within the check.", "ωB97M-V": 281.5, "PBE0-D3(BJ)": 268.9, "r²SCAN-D4": 249.3, "ωB97M(2)": 285.7, "CCSD(T)": 281.4}, {"member": "SnMe3(Me-amd) (Z = Me-amd, N,N'-dimethylacetamidinato)", "note": "It's within the check.", "ωB97M-V": 288.5, "PBE0-D3(BJ)": 275.3, "r²SCAN-D4": 254.5, "ωB97M(2)": 292.2, "CCSD(T)": 287.7}], "agreement": {"margin": 4.0, "all methods": {"on_each_member's_sign": {"agree": 22, "disagree": 0}, "on_each_pair's_order": {"agree": 120, "disagree": 0, "too_close_to_tell": 111}}, "PBE0-D3(BJ) against ωB97M-V": {"on_each_member's_sign": {"agree": 22, "disagree": 0}, "on_each_pair's_order": {"agree": 130, "disagree": 0, "too_close_to_tell": 101}, "mean_difference": -11.0, "mean_absolute_difference_as_percent_of_the_mean_size": 3.8, "mean_absolute_difference_in_changes_between_members_as_percent_of_their_mean_size": 35.8}, "r²SCAN-D4 against ωB97M-V": {"on_each_member's_sign": {"agree": 22, "disagree": 0}, "on_each_pair's_order": {"agree": 130, "disagree": 0, "too_close_to_tell": 101}, "mean_difference": -31.6, "mean_absolute_difference_as_percent_of_the_mean_size": 11.0, "mean_absolute_difference_in_changes_between_members_as_percent_of_their_mean_size": 65.1}, "ωB97M(2) against ωB97M-V": {"on_each_member's_sign": {"agree": 22, "disagree": 0}, "on_each_pair's_order": {"agree": 127, "disagree": 0, "too_close_to_tell": 104}, "mean_difference": 4.34, "mean_absolute_difference_as_percent_of_the_mean_size": 1.5, "mean_absolute_difference_in_changes_between_members_as_percent_of_their_mean_size": 17.2}, "CCSD(T) against ωB97M-V": {"on_each_member's_sign": {"agree": 22, "disagree": 0}, "on_each_pair's_order": {"agree": 123, "disagree": 0, "too_close_to_tell": 108}, "mean_difference": 0.268, "mean_absolute_difference_as_percent_of_the_mean_size": 0.3, "mean_absolute_difference_in_changes_between_members_as_percent_of_their_mean_size": 21.1}}}, {"quantity": "the length of the bond that breaks, in Å", "methods_and_checks": ["Relaxed in PBE0-D3(BJ), in the DFT code. On 33 measured gas-phase bond lengths, PBE0-D3(BJ) is off by a mean of 0.009 Å (0.5%), and passes the marks that were set beforehand."], "members": [{"member": "SnCpMe3 (Z = Cp)", "PBE0-D3(BJ)": 2.148}, {"member": "SnHMe3 (Z = H)", "PBE0-D3(BJ)": 2.146}, {"member": "SnMe4 (Z = Me)", "PBE0-D3(BJ)": 2.149}, {"member": "SnMe3Et (Z = Et)", "PBE0-D3(BJ)": 2.151}, {"member": "SnMe3(CF3) (Z = CF3, trifluoromethyl)", "PBE0-D3(BJ)": 2.138}, {"member": "SnMe3(SiH3) (Z = SiH3, silyl)", "PBE0-D3(BJ)": 2.151}, {"member": "SnMe3F (Z = F)", "PBE0-D3(BJ)": 2.133}, {"member": "SnMe3Cl (Z = Cl)", "PBE0-D3(BJ)": 2.135}, {"member": "SnMe3Br (Z = Br)", "PBE0-D3(BJ)": 2.136}, {"member": "SnMe3I (Z = I)", "PBE0-D3(BJ)": 2.138}, {"member": "SnMe3(NH2) (Z = NH2, amido)", "PBE0-D3(BJ)": 2.152}, {"member": "SnMe3(NMe2) (Z = NMe2, dimethylamido)", "PBE0-D3(BJ)": 2.152}, {"member": "SnMe3(NEtMe) (Z = NEtMe, ethylmethylamido)", "PBE0-D3(BJ)": 2.152}, {"member": "SnMe3(NEt2) (Z = NEt2, diethylamido)", "PBE0-D3(BJ)": 2.151}, {"member": "SnMe3(OH) (Z = OH, hydroxo)", "PBE0-D3(BJ)": 2.142}, {"member": "SnMe3(OMe) (Z = OMe, methoxo)", "PBE0-D3(BJ)": 2.142}, {"member": "SnMe3(OEt) (Z = OEt, ethoxo)", "PBE0-D3(BJ)": 2.142}, {"member": "SnMe3(OiPr) (Z = OiPr, isopropoxo)", "PBE0-D3(BJ)": 2.143}, {"member": "SnMe3(OtBu) (Z = OtBu, tert-butoxo)", "PBE0-D3(BJ)": 2.145}, {"member": "SnMe3(OSiH3) (Z = OSiH3, siloxo)", "PBE0-D3(BJ)": 2.138}, {"member": "SnMe3(acac) (Z = acac, acetylacetonato)", "PBE0-D3(BJ)": 2.159}, {"member": "SnMe3(Me-amd) (Z = Me-amd, N,N'-dimethylacetamidinato)", "PBE0-D3(BJ)": 2.166}]}]}